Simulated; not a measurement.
{"formula": "Rb4Y3PuSe8", "space_group": "R-3m", "property": "effective masses", "method": {"name": "r²SCAN+rVV10 without spin–orbit coupling or phonons, as the bare bands' conductivity masses, averaged over each edge's carriers at 300 K", "program": "The DFT code and BoltzTraP2 26.3.1"}, "notes": ["A carrier's mass is the harmonic mean over directions.", "The distance to the next band is the least at one k-point, among the states within 0.1 eV of the edge.", "The masses are averaged over magnetic domains.", "A density-of-states mass is that of one band with both spins which would hold as many carriers.", "The moments are held in their order, which a real crystal may have lost at 300 K. Another order, even of nearly the same energy, can halve or double a heavy mass.", "Values are capped at 50 mₑ. A heavier mass is only rough, and the interpolation's noise can make it far too light.", "The calculated cell is nearly 4 copies of a smaller one. That folds the bands, so the next band can be the same one, brought from another wavevector.", "In reality an actinide's 5f bands are much changed by spin–orbit coupling and by correlation, which are left out, so the figures for any edge that is made of them are only a rough guide.", "The remaining notes are on the crystal's structure and ground state.", "A partly filled 5f shell has several states in r²SCAN, and a calculation can end in one that is up to 0.1 eV per atom above the lowest, with another gap and another ranking of the magnetic orders.", "r²SCAN puts the filled 5f levels of plutonium too high and the empty ones too low, so the real gap may be much wider than r²SCAN's.", "With spin–orbit coupling a gap in r²SCAN+rVV10 is usually too narrow, so it needn't be nearer the real one than the gap without.", "r²SCAN+rVV10 can choose the wrong magnetic order, or give one to a crystal that really has none."], "caution": "Some of these results are doubtful; see the notes after them.", "structure": {"cell": {"a": 8.463, "c": 23.649}, "sites": [["Rb", "3a", 0, 0, 0], ["Rb", "9e", 0.5, 0, 0], ["Y", "9d", 0.5, 0, 0.5], ["Pu", "3b", 0, 0, 0.5], ["Se", "6c", 0, 0, 0.2325], ["Se", "18h", 0.1642, 0.8358, 0.1006]], "relaxed_in": "r²SCAN+rVV10", "starting_structure": "a calculated one from the Alexandria database"}, "values": {"electron_mass_mₑ": 11, "electron_masses_by_direction_mₑ": {"in the ab plane": 7.8, "along c": "over 50"}, "electron_density_of_states_mass_mₑ": 7.0, "effective_density_of_conduction_states_at_300_K_per_cm3": 4.7e+20, "distance_to_the_next_conduction_band_of_its_spin_eV": 0.02, "distance_to_the_conduction_bottom_of_the_other_spin_eV": 0.55, "hole_mass_mₑ": 12, "hole_masses_by_direction_mₑ": {"in the ab plane": 8.3, "along c": "over 50"}, "hole_density_of_states_mass_mₑ": 3.5, "effective_density_of_valence_states_at_300_K_per_cm3": 1.6e+20, "distance_to_the_next_valence_band_of_its_spin_eV": 0.0, "distance_to_the_valence_top_of_the_other_spin_eV": 0.95}, "ground_state": {"method": "r²SCAN+rVV10", "program": "dft", "energy_above_hull_meV_per_atom": 0, "magnetic_order": "ferromagnetic", "kind_of_order_is_decided_in_this_method": false}, "notes_on_the_results": {"notes": ["Electrons: 7.85 mₑ in the ab plane and 71 along c, with a harmonic mean of 11.2. Their density-of-states mass, that of one band with both spins which would hold as many carriers as all their valleys do, is 7.00 mₑ. At the edge's own wavevector, the next band of its spin lies 0.14 eV higher. Among the states within 0.1 eV of the edge, that vertical distance falls to about 0.02 eV. The other spin's edge lies about 0.55 eV higher.", "Holes: 8.32 mₑ in the ab plane and 58 along c, with a harmonic mean of 11.6. Their density-of-states mass, that of one band with both spins which would hold as many carriers as all their valleys do, is 3.50 mₑ. At the edge's own wavevector, the next band of its spin lies 0.06 eV lower. Among the states within 0.1 eV of the edge, that vertical distance falls to zero. The other spin's edge lies about 0.95 eV lower.", "The gap of these bands, 0.94 eV, is well under HSE06's, 2.26, so their edges may be other states than the real ones, or have other shapes.", "A check of the slopes at some points suggests that the interpolation makes the holes about 11% too heavy.", "The remaining notes are on the crystal's structure and ground state.", "The ground state's moments on plutonium are the spins alone, without the orbital moments that spin–orbit coupling brings. The real moments on plutonium, and their order, may be quite different, or they may vanish.", "The magnetic order is undecided, since the lowest states are too close to rank with confidence."], "on_the_method": {"known_error": "We have no test on magnets or on bands as narrow as its electrons' and holes', whose masses depend strongly on the functional, and whose real carriers often hop as small polarons."}}, "run_times": {"this_property": ["r²SCAN+rVV10 single point with band energies, 5 runs (16 atoms, 96 k-points, spin-polarised): from 2.0 min (bands at 37 k-points) to 8.6 min (bands at 320 k-points) on 16 vCPUs, summing to 23 min.", "BoltzTraP2, band interpolation and Boltzmann transport (16 atoms, 9 bands, 360 irreducible k-points): 5 s on 4 vCPUs (AMD EPYC).", "Together these used 6.0 vCPU-hours."]}}